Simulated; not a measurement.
{"formula": "CaLaMg14", "space_group": "P-6m2", "property": "relaxed structure and formation energy", "method": {"name": "r²SCAN", "program": "dft", "known_error": "On alloys and other crystals with few anions or none in our tests, it missed measured formation enthalpies by 0.05 eV per atom and volumes by 1.5% on average. Its competing phases and elements may have used any of our builds. Put on one zero, their energies agreed within 0.13 meV per atom in nine of ten, but about one magnetic run in fifty ended in another state."}, "notes": ["A learned potential took the relaxation's first steps, and DFT finished it. No distortion of lower symmetry was looked for, except any that an order of spins or orbitals brings, so the crystal may be unstable against one.", "The hull is built from a list of measured and predicted phases of these elements, in the same method. Most of those were relaxed by a learned potential and then loosely by DFT, which in a few left the potential's cell as it was.", "The states at the Fermi level are averaged over about 0.1 eV.", "A label such as Mg1 counts that element's sites, in the structure's order.", "The formation energy is relative to fcc Ca, double hcp La and hcp Mg.", "The relaxed crystal is itself among the listed phases, one from the Materials Project."], "caution": "Some of these results are doubtful; see the notes after them.", "values": {"formation_energy_eV_per_atom": 0.019, "energy_above_hull_meV_per_atom": 100, "cohesive_energy_eV_per_atom": 1.85, "band_gap_eV": 0.0, "states_at_fermi_level_per_eV_per_atom": 0.41, "unenhanced_sommerfeld_coefficient_mJ_per_K2_per_mol_of_atoms": 0.97, "density_g_per_cm3": 2.14, "volume_Å3_per_atom": 25.19, "magnetic_order": "none", "dimensions_of_bonding": 3, "is_polar": false, "nearest_neighbours_Å": {"Mg–Mg": 3.19, "Ca–Mg": 3.27, "La–Mg": 3.29}, "neighbours": {"Ca": "12 Mg (6 at 3.27 and 6 at 3.34 Å) [anticuboctahedron]", "La": "12 Mg (6 at 3.29 and 6 at 3.35 Å) [anticuboctahedron]", "Mg1": "12 Mg (3 at 3.25, 3 at 3.31 and 6 at 3.35 Å) [anticuboctahedron]", "Mg2": "10 Mg at 3.20 to 3.41 Å and 2 Ca at 3.34 Å [anticuboctahedron]", "Mg3": "10 Mg at 3.19 to 3.49 Å and 2 La at 3.35 Å [anticuboctahedron]", "Mg4": "10 Mg at 3.20 to 3.47 Å, 1 Ca at 3.27 Å and 1 La at 3.29 Å [anticuboctahedron]"}, "lowest_mixture_of_other_formulas": [{"formula": "LaMg12", "space_group": "I4/mmm", "share_of_atoms": 0.812, "formation_energy_eV_per_atom": -0.069, "structure_is_from": "the Materials Project"}, {"formula": "CaMg2", "space_group": "P6_3/mmc", "share_of_atoms": 0.188, "formation_energy_eV_per_atom": -0.131, "structure_is_from": "the Materials Project"}], "energy_above_that_mixture_meV_per_atom": 100}, "structure": {"cell": {"a": 6.688, "c": 10.405}, "sites": [["Ca", "1a", 0, 0, 0], ["La", "1b", 0, 0, 0.5], ["Mg", "2h", "1/3", "2/3", 0.2553], ["Mg", "3j", 0.5031, 0.4969, 0], ["Mg", "3k", 0.5074, 0.4926, 0.5], ["Mg", "6n", 0.8272, 0.1728, 0.2484]], "relaxed_in": "r²SCAN", "before_relaxation": {"source": "a calculated one from the Alexandria database", "space_group": "P-6m2", "cell": {"a": 6.702, "c": 10.448}, "sites": [["Ca", "1a", 0, 0, 0], ["La", "1b", 0, 0, 0.5], ["Mg", "2h", "1/3", "2/3", 0.2557], ["Mg", "3j", 0.5025, 0.4975, 0], ["Mg", "3k", 0.5062, 0.4938, 0.5], ["Mg", "6n", 0.828, 0.172, 0.2495]]}}, "notes_on_the_results": {"notes": ["Learned potentials relaxed some other structures of this formula and put them higher, and DFT didn't calculate them, so one may still be lower. The nearest is in space group Amm2, and is estimated to lie about 10 meV per atom higher.", "No moments survive from a start with parallel spins."]}, "run_times": {"relaxation_and_ground_state": ["The learned potential PET-MAD, first guess at the structure, which DFT may not use (16 atoms): 22 s on 4 vCPUs (AMD EPYC).", "r²SCAN single point, 3 runs (16 atoms): from 26 s (108 k-points, light settings) to 58 s (108 k-points, spin-polarised, light settings) on 4 vCPUs, summing to 1.9 min.", "r²SCAN single point (16 atoms, 700 k-points): 18 s on 16 vCPUs (AMD EPYC).", "r²SCAN relaxation (16 atoms, 144 k-points, 4 steps): 27 s on 16 vCPUs (Intel Xeon).", "r²SCAN single point with band energies (16 atoms, 144 k-points, bands at 74 k-points): 23 s on 16 vCPUs (Intel Xeon).", "Together these used 27 vCPU-minutes."]}}